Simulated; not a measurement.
{"formula": "ScAu2In", "space_group": "Fm-3m", "property": "orbital make-up of the electronic states", "method": {"name": "r²SCAN, with Löwdin's projections of the states", "program": "our DFT code", "known_error": "In our tests on 61 crystals, our DFT code and VASP agreed within 0.05 eV on a centre and 1 point on a share nine times in ten, but another choice of orbitals often changes a share by 10 to 60% of itself, and typically moves a centre by 0.1 eV, or by 0.3 for an early metal's d and 0.7 for a metal's p."}, "notes": ["Our DFT code projects the states on free atoms' orbitals, made orthogonal by Löwdin's method, and our own script averages over energy, so counts and shares are approximate.", "A shell's centre is the mean energy of the middle 80% of its filled states, over all its element's atoms, and its marks are the means around their 10% and 90% points. Its count includes its share of the bonds, so a formally empty shell has one too.", "Energies are from the Fermi level, and states are counted down to −12 eV, or −17 for Sc 3d, In 5s and In 5p. A shell may have gaps between its marks, so its centre is a mean and needn't be a level. Weight in a distant band can pull a mark far out, and the centre too.", "Densities of states are of both spins, and are converged to about 5%, except beside narrow peaks and in dips. Those at the Fermi level are averaged over about 0.1 eV, so beside a steep edge they take in its tail.", "The rest of the states lies in shells that aren't named, such as most elements' outer s, or in no orbital, as between the atoms. Most metals' empty p shells aren't projected on, so their neighbours' counts and shares take in part of that weight.", "The d shell of Sc is wide enough to take in part of the neighbours' states, so its weight in the filled states and at the Fermi level can be too high.", "These states are calculated without spin–orbit coupling, which would split Au 5d and In 5p."], "structure": {"cell": {"a": 6.738}, "sites": [["Sc", "4a", 0, 0, 0], ["Au", "8c", 0.25, 0.25, 0.25], ["In", "4b", 0.5, 0.5, 0.5]], "relaxed_in": "r²SCAN", "starting_structure": "a measured one from the Crystallography Open Database"}, "values": {"filled_shells": {"Sc 3d": {"electrons_per_atom": 1.9, "centre_eV": -2.48, "lower_mark_eV": -6.2, "upper_mark_eV": -0.2}, "Au 5d": {"electrons_per_atom": 9.6, "centre_eV": -5.06, "lower_mark_eV": -6.1, "upper_mark_eV": -3.8}, "In 5s": {"electrons_per_atom": 1.3, "centre_eV": -6.3, "lower_mark_eV": -8.8, "upper_mark_eV": -1.6}, "In 5p": {"electrons_per_atom": 2.7, "centre_eV": -3.48, "lower_mark_eV": -6.8, "upper_mark_eV": -0.5}}, "states_at_the_fermi_level_per_eV_per_atom": 0.43, "mean_states_per_eV_per_atom_in_ranges_from_the_fermi_level": {"−1.5 to 0 eV": 0.41, "−0.3 to 0 eV": 0.48, "0 to 0.3 eV": 0.35, "0 to 1.5 eV": 0.37}, "shares_at_the_fermi_level_percent": {"Sc 3d": 49, "In 5p": 24, "Au 5d": 10, "In 5s": 2, "the rest": 14}, "states_at_the_fermi_level_per_eV_per_atom_of_its_element": {"Sc 3d": 0.85, "Au 5d": 0.088, "In 5s": 0.039, "In 5p": 0.42}}, "ground_state": {"method": "r²SCAN", "program": "our DFT code", "energy_above_hull_meV_per_atom": 17, "magnetic_order": "none"}, "notes_on_the_results": {"notes": ["Within 1.5 eV of the Fermi level the density of states, per eV and atom and averaged over about 0.1 eV, is highest (0.68) at the upper end of that range. Within 1.5 eV of the Fermi level it is lowest (0.26) at +0.60 eV."]}, "run_times": {"this_property": ["Our DFT code, r²SCAN single point with density of states (4 atoms, 9×9×9 k-mesh, 17×17×17 k-mesh for the density of states): 6 s on 4 vCPUs (AMD EPYC)."]}}